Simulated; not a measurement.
{"formula": "Ti5WPd4", "space_group": "P4/mmm", "property": "magnetic moments under pressure", "method": {"name": "r²SCAN, from cells of slightly less and more volume with the shape and atoms relaxed, at 0 K", "program": "dft", "known_error": "In our tests of r²SCAN on three strongly magnetic metals, the net moment's fall with pressure was within 12% of the measured one in two of them, but three times too small in YFe₂, and in 29 crystals whose d ln m/d ln V was 1 or more, another meta-GGA found no magnetic order in half, and typically differed by a factor of two in the rest."}, "notes": ["The values leave out spin–orbit coupling.", "The remaining notes are on the crystal's structure and ground state.", "r²SCAN can give a metal moments that are too large, or that the real one lacks, and can choose the wrong order."], "caution": "The crystal's structure or ground state is in some doubt; see the notes after the results.", "values": {"log_moment_slope_with_log_volume": 1.44, "hydrostatic_bulk_modulus_GPa": 163}, "structure": {"cell": {"a": 3.046, "c": 17.045}, "sites": [["Ti", "1a", 0, 0, 0], ["Ti", "2g", 0, 0, 0.2031], ["Ti", "2g", 0, 0, 0.4064], ["W", "1d", 0.5, 0.5, 0.5], ["Pd", "2h", 0.5, 0.5, 0.0978], ["Pd", "2h", 0.5, 0.5, 0.3083]], "relaxed_in": "r²SCAN", "starting_structure": "a calculated one from the Alexandria database"}, "ground_state": {"method": "r²SCAN", "program": "dft", "energy_above_hull_meV_per_atom": 57, "magnetic_order": "ferrimagnetic", "kind_of_order_is_decided_in_this_method": false}, "notes_on_the_results": {"notes": ["With 2% less and more volume (steps of 0.02 in ln V), and the shape and atoms relaxed, in the same magnetic order, the pressure changes by +3.42 and −3.11 GPa, which is a bulk modulus of 163 GPa. Each 1% of volume changes a by 0.33% and c by 0.34%.", "The integral of the spin density's size, which is 0.28 μB per atom, changes by −2.89% when squeezed and by +2.89% when stretched, so d ln m/d ln V is 1.44. The net moment changes by −0.070 and +0.070 μB per formula unit.", "The remaining notes are on the crystal's structure and ground state.", "The magnetic order is undecided, since the lowest states are too close to rank with confidence."]}, "run_times": {"this_property": ["r²SCAN relaxation in a fixed cell, 7 runs (10 atoms, 512 k-points, spin-polarised): from 29 s (2 steps) to 56 s (3 steps) on 16 vCPUs (Intel Xeon), summing to 4.9 min."]}}